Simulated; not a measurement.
{"series": "A free film of θ (C2/m) Al2O3 with (100) faces, 6 layers of cations thick, bare", "what_changes": "the strain", "about": "These values are gathered from the members' own records, and the series may have further members that aren't given here. A pair of members is compared in the methods that have both. The methods disagree on it if two put it in opposite orders, each by more than any stated margin, and it's otherwise too close to tell if one is within that margin. Signs are counted likewise. A percentage is null where the mean size is within the margin. Agreement between methods doesn't show that they're right.", "quantities": [{"quantity": "the mean surface energy of its two faces, in J/m²", "methods_and_checks": ["Single points, in VASP unless another code is named, on r²SCAN+rVV10 structures that the learned potential PET-MAD searched, at 0 K with static nuclei. One-shot HSE06 is HSE06's energy and levels on r²SCAN+rVV10's orbitals, without self-consistency. r²SCAN+rVV10's bare surface energies, as means over Wulff shapes, against 17 measured on oxides, nearly all by calorimetry on powders: 28% off on average (our mark is 25%), and 7 are too large in size; the changes between them are 79% off (mark 50%), and 37 of 49 go the right way. This missed our marks. The measurements disagree too: monoclinic ZrO2 has 3.45 J/m² by its heat of solution (Radha et al., 2009), and 1.93 by that of adsorbing water (Drazin and Castro, 2015). r²SCAN+rVV10's shifts of the outer atoms, against 18 from diffraction on TiO2, Al2O3, MgO and ZnO: 64% off on average (our mark is 40%), and 12 are too large in size; 16 of 18 have the right sign. This missed our marks. A search with twice the effort, from another seed, found a lower form, by over 0.02 J/m², in 0 of 40 bare films that keep their phase. The largest gain was 0.00 J/m², or 0% of their mean surface energy. The records give the forms so found, but a film with no such start may have missed as much."], "members": [{"member": "at -2% biaxial strain", "r²SCAN+rVV10": 0.923, "r²SCAN": 0.714, "PBEsol": 0.652, "LDA": 0.841, "one-shot HSE06": 0.587, "HSE06": 0.586}, {"member": "at its crystal's own lattice", "r²SCAN+rVV10": 0.998, "r²SCAN": 0.797, "PBEsol": 0.73, "LDA": 0.913, "one-shot HSE06": 0.676, "HSE06": 0.675}, {"member": "at +2% biaxial strain", "r²SCAN+rVV10": 1.083, "r²SCAN": 0.888, "PBEsol": 0.815, "LDA": 0.996, "one-shot HSE06": 0.772, "HSE06": 0.771}, {"member": "with its lattice free", "r²SCAN+rVV10": 0.968, "r²SCAN": 0.775, "PBEsol": 0.732, "LDA": 0.874, "one-shot HSE06": 0.652, "HSE06": 0.651}], "agreement": {"margin": 0.02, "all methods": {"on_each_member's_sign": {"agree": 4, "disagree": 0}, "on_each_pair's_order": {"agree": 5, "disagree": 0, "too_close_to_tell": 1}}, "r²SCAN against r²SCAN+rVV10": {"on_each_member's_sign": {"agree": 4, "disagree": 0}, "on_each_pair's_order": {"agree": 6, "disagree": 0}, "mean_difference": -0.199, "mean_absolute_difference_as_percent_of_the_mean_size": 20.1, "mean_absolute_difference_in_changes_between_members_as_percent_of_their_mean_size": 10.6}, "PBEsol against r²SCAN+rVV10": {"on_each_member's_sign": {"agree": 4, "disagree": 0}, "on_each_pair's_order": {"agree": 5, "disagree": 0, "too_close_to_tell": 1}, "mean_difference": -0.261, "mean_absolute_difference_as_percent_of_the_mean_size": 26.3, "mean_absolute_difference_in_changes_between_members_as_percent_of_their_mean_size": 20.6}, "LDA against r²SCAN+rVV10": {"on_each_member's_sign": {"agree": 4, "disagree": 0}, "on_each_pair's_order": {"agree": 6, "disagree": 0}, "mean_difference": -0.087, "mean_absolute_difference_as_percent_of_the_mean_size": 8.8, "mean_absolute_difference_in_changes_between_members_as_percent_of_their_mean_size": 7.5}, "one-shot HSE06 against r²SCAN+rVV10": {"on_each_member's_sign": {"agree": 4, "disagree": 0}, "on_each_pair's_order": {"agree": 6, "disagree": 0}, "mean_difference": -0.321, "mean_absolute_difference_as_percent_of_the_mean_size": 32.4, "mean_absolute_difference_in_changes_between_members_as_percent_of_their_mean_size": 15.9}, "HSE06 against r²SCAN+rVV10": {"on_each_member's_sign": {"agree": 4, "disagree": 0}, "on_each_pair's_order": {"agree": 6, "disagree": 0}, "mean_difference": -0.322, "mean_absolute_difference_as_percent_of_the_mean_size": 32.5, "mean_absolute_difference_in_changes_between_members_as_percent_of_their_mean_size": 15.9}}}, {"quantity": "the film's energy over the compound's usual crystal, in meV per cation", "methods_and_checks": ["Single points, in VASP unless another code is named, on r²SCAN+rVV10 structures that the learned potential PET-MAD searched, at 0 K with static nuclei. One-shot HSE06 is HSE06's energy and levels on r²SCAN+rVV10's orbitals, without self-consistency. r²SCAN+rVV10's bare surface energies, as means over Wulff shapes, against 17 measured on oxides, nearly all by calorimetry on powders: 28% off on average (our mark is 25%), and 7 are too large in size; the changes between them are 79% off (mark 50%), and 37 of 49 go the right way. This missed our marks. The measurements disagree too: monoclinic ZrO2 has 3.45 J/m² by its heat of solution (Radha et al., 2009), and 1.93 by that of adsorbing water (Drazin and Castro, 2015). r²SCAN+rVV10's shifts of the outer atoms, against 18 from diffraction on TiO2, Al2O3, MgO and ZnO: 64% off on average (our mark is 40%), and 12 are too large in size; 16 of 18 have the right sign. This missed our marks. A search with twice the effort, from another seed, found a lower form, by over 0.02 J/m², in 0 of 40 bare films that keep their phase. The largest gain was 0.00 J/m², or 0% of their mean surface energy. The records give the forms so found, but a film with no such start may have missed as much."], "members": [{"member": "at -2% biaxial strain", "r²SCAN+rVV10": 247.7, "r²SCAN": 194.2, "PBEsol": 230.1, "LDA": 279.9, "one-shot HSE06": 163.4, "HSE06": 162.9}, {"member": "at its crystal's own lattice", "r²SCAN+rVV10": 246.0, "r²SCAN": 189.6, "PBEsol": 218.4, "LDA": 282.6, "one-shot HSE06": 159.6, "HSE06": 159.2}, {"member": "at +2% biaxial strain", "r²SCAN+rVV10": 286.7, "r²SCAN": 227.6, "PBEsol": 246.1, "LDA": 324.9, "one-shot HSE06": 198.0, "HSE06": 197.6}, {"member": "with its lattice free", "r²SCAN+rVV10": 240.9, "r²SCAN": 185.9, "PBEsol": 218.7, "LDA": 275.8, "one-shot HSE06": 155.7, "HSE06": 155.2}], "agreement": {"margin": 3.0, "all methods": {"on_each_member's_sign": {"agree": 4, "disagree": 0}, "on_each_pair's_order": {"agree": 4, "disagree": 0, "too_close_to_tell": 2}}, "r²SCAN against r²SCAN+rVV10": {"on_each_member's_sign": {"agree": 4, "disagree": 0}, "on_each_pair's_order": {"agree": 5, "disagree": 0, "too_close_to_tell": 1}, "mean_difference": -56.0, "mean_absolute_difference_as_percent_of_the_mean_size": 21.9, "mean_absolute_difference_in_changes_between_members_as_percent_of_their_mean_size": 13.1}, "PBEsol against r²SCAN+rVV10": {"on_each_member's_sign": {"agree": 4, "disagree": 0}, "on_each_pair's_order": {"agree": 4, "disagree": 0, "too_close_to_tell": 2}, "mean_difference": -27.0, "mean_absolute_difference_as_percent_of_the_mean_size": 10.6, "mean_absolute_difference_in_changes_between_members_as_percent_of_their_mean_size": 53.5}, "LDA against r²SCAN+rVV10": {"on_each_member's_sign": {"agree": 4, "disagree": 0}, "on_each_pair's_order": {"agree": 5, "disagree": 0, "too_close_to_tell": 1}, "mean_difference": 35.5, "mean_absolute_difference_as_percent_of_the_mean_size": 13.9, "mean_absolute_difference_in_changes_between_members_as_percent_of_their_mean_size": 14.2}, "one-shot HSE06 against r²SCAN+rVV10": {"on_each_member's_sign": {"agree": 4, "disagree": 0}, "on_each_pair's_order": {"agree": 5, "disagree": 0, "too_close_to_tell": 1}, "mean_difference": -86.2, "mean_absolute_difference_as_percent_of_the_mean_size": 33.7, "mean_absolute_difference_in_changes_between_members_as_percent_of_their_mean_size": 10.4}, "HSE06 against r²SCAN+rVV10": {"on_each_member's_sign": {"agree": 4, "disagree": 0}, "on_each_pair's_order": {"agree": 5, "disagree": 0, "too_close_to_tell": 1}, "mean_difference": -86.6, "mean_absolute_difference_as_percent_of_the_mean_size": 33.9, "mean_absolute_difference_in_changes_between_members_as_percent_of_their_mean_size": 10.1}}}, {"quantity": "the film's gap, in eV", "methods_and_checks": ["Single points, in VASP unless another code is named, on r²SCAN+rVV10 structures that the learned potential PET-MAD searched, at 0 K with static nuclei. One-shot HSE06 is HSE06's energy and levels on r²SCAN+rVV10's orbitals, without self-consistency. The crystals' ionisation energies in HSE06, one-shot or self-consistent, against 9 from photoemission on oxides and GaN: 7% off on average (our mark is 10%), and 3 are too large in size; the changes between them are 71% off (mark 50%), and 24 of 27 go the right way. This missed our marks. A search with twice the effort, from another seed, found a lower form, by over 0.02 J/m², in 0 of 40 bare films that keep their phase. The largest gain was 0.00 J/m², or 0% of their mean surface energy. The records give the forms so found, but a film with no such start may have missed as much. One-shot gaps are wider than self-consistent ones by 10% in TiO2, 32% in CeO2, and within 5% of them in our other compounds that had both."], "members": [{"member": "at -2% biaxial strain", "r²SCAN+rVV10": 5.46, "one-shot HSE06": 6.42, "HSE06": 6.44}, {"member": "at its crystal's own lattice", "r²SCAN+rVV10": 5.21, "one-shot HSE06": 6.16, "HSE06": 6.17}, {"member": "at +2% biaxial strain", "r²SCAN+rVV10": 4.96, "one-shot HSE06": 5.91, "HSE06": 5.92}, {"member": "with its lattice free", "r²SCAN+rVV10": 5.33, "one-shot HSE06": 6.29, "HSE06": 6.3}], "agreement": {"margin": 0.05, "all methods": {"on_each_member's_sign": {"agree": 4, "disagree": 0}, "on_each_pair's_order": {"agree": 6, "disagree": 0}}, "one-shot HSE06 against r²SCAN+rVV10": {"on_each_member's_sign": {"agree": 4, "disagree": 0}, "on_each_pair's_order": {"agree": 6, "disagree": 0}, "mean_difference": 0.955, "mean_absolute_difference_as_percent_of_the_mean_size": 18.2, "mean_absolute_difference_in_changes_between_members_as_percent_of_their_mean_size": 2.5}, "HSE06 against r²SCAN+rVV10": {"on_each_member's_sign": {"agree": 4, "disagree": 0}, "on_each_pair's_order": {"agree": 6, "disagree": 0}, "mean_difference": 0.968, "mean_absolute_difference_as_percent_of_the_mean_size": 18.5, "mean_absolute_difference_in_changes_between_members_as_percent_of_their_mean_size": 4.3}}}, {"quantity": "the crystal's ionisation energy through the film's faces, as their mean, in eV", "methods_and_checks": ["Single points, in VASP unless another code is named, on r²SCAN+rVV10 structures that the learned potential PET-MAD searched, at 0 K with static nuclei. One-shot HSE06 is HSE06's energy and levels on r²SCAN+rVV10's orbitals, without self-consistency. The crystals' ionisation energies in HSE06, one-shot or self-consistent, against 9 from photoemission on oxides and GaN: 7% off on average (our mark is 10%), and 3 are too large in size; the changes between them are 71% off (mark 50%), and 24 of 27 go the right way. This missed our marks. A search with twice the effort, from another seed, found a lower form, by over 0.02 J/m², in 0 of 40 bare films that keep their phase. The largest gain was 0.00 J/m², or 0% of their mean surface energy. The records give the forms so found, but a film with no such start may have missed as much. One-shot gaps are wider than self-consistent ones by 10% in TiO2, 32% in CeO2, and within 5% of them in our other compounds that had both."], "members": [{"member": "at -2% biaxial strain", "r²SCAN+rVV10": 7.14, "one-shot HSE06": 7.98, "HSE06": 7.93}, {"member": "at its crystal's own lattice", "r²SCAN+rVV10": 7.03, "one-shot HSE06": 7.88, "HSE06": 7.81}, {"member": "at +2% biaxial strain", "r²SCAN+rVV10": 6.96, "one-shot HSE06": 7.8, "HSE06": 7.72}, {"member": "with its lattice free", "r²SCAN+rVV10": 7.04, "one-shot HSE06": 7.88, "HSE06": 7.82}], "agreement": {"margin": 0.05, "all methods": {"on_each_member's_sign": {"agree": 4, "disagree": 0}, "on_each_pair's_order": {"agree": 5, "disagree": 0, "too_close_to_tell": 1}}, "one-shot HSE06 against r²SCAN+rVV10": {"on_each_member's_sign": {"agree": 4, "disagree": 0}, "on_each_pair's_order": {"agree": 5, "disagree": 0, "too_close_to_tell": 1}, "mean_difference": 0.843, "mean_absolute_difference_as_percent_of_the_mean_size": 12.0, "mean_absolute_difference_in_changes_between_members_as_percent_of_their_mean_size": 5.5}, "HSE06 against r²SCAN+rVV10": {"on_each_member's_sign": {"agree": 4, "disagree": 0}, "on_each_pair's_order": {"agree": 5, "disagree": 0, "too_close_to_tell": 1}, "mean_difference": 0.777, "mean_absolute_difference_as_percent_of_the_mean_size": 11.0, "mean_absolute_difference_in_changes_between_members_as_percent_of_their_mean_size": 16.4}}}, {"quantity": "the mean surface stress, in N/m", "methods_and_checks": ["Single points, in VASP unless another code is named, on r²SCAN+rVV10 structures that the learned potential PET-MAD searched, at 0 K with static nuclei. One-shot HSE06 is HSE06's energy and levels on r²SCAN+rVV10's orbitals, without self-consistency. It hasn't been checked against measurements. A search with twice the effort, from another seed, found a lower form, by over 0.02 J/m², in 0 of 40 bare films that keep their phase. The largest gain was 0.00 J/m², or 0% of their mean surface energy. The records give the forms so found, but a film with no such start may have missed as much."], "members": [{"member": "at -2% biaxial strain", "r²SCAN+rVV10": 2.74}, {"member": "at its crystal's own lattice", "r²SCAN+rVV10": 3.01}, {"member": "at +2% biaxial strain", "r²SCAN+rVV10": 3.34}]}]}